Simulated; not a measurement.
{"formula": "Ca4P2O", "space_group": "I4/mmm", "property": "Bader charges", "method": {"name": "r²SCAN, with Bader's analysis of the density", "program": "our DFT code", "known_error": "In our tests on over 100 crystals, our DFT code's and VASP's mean charges of an element differed by 0.01 e in the median, and by about 0.3 e at most, in perchlorates, where our DFT code's match a calculation with all the electrons."}, "notes": ["Sites are numbered by element in the order of the structure's list, and are given only where an element's atoms differ by 0.05 e or more.", "A Bader charge is not an oxidation state: in a salt it's usually smaller, and in an alloy it also counts how the atoms share the space.", "Our own script averages the atoms' charges, and gives any maximum of the density on a bond between two like atoms of a non-metal or metalloid to those atoms.", "The remaining notes are on the crystal's structure and ground state.", "The gap in r²SCAN is typically 20 to 30% too narrow, by our tests."], "values": {"mean_charges_e": {"Ca": 1.44, "P": -2.12, "O": -1.52}, "charges_of_unlike_sites_e": {"Ca1": 1.41, "Ca2": 1.47}, "mean_basin_volumes_Å3": {"Ca": 13.8, "P": 40.8, "O": 14.6}}, "structure": {"cell": {"a": 4.486, "c": 15.042}, "sites": [["Ca", "4c", 0, 0.5, 0], ["Ca", "4e", 0, 0, 0.1732], ["P", "4e", 0, 0, 0.3639], ["O", "2a", 0, 0, 0]], "relaxed_in": "r²SCAN", "starting_structure": "a calculated one from the Materials Project"}, "ground_state": {"method": "r²SCAN", "program": "our DFT code", "energy_above_hull_meV_per_atom": 0, "magnetic_order": "none"}, "run_times": {"this_property": ["Our DFT code, r²SCAN single point with Bader charges (7 atoms, 243 k-points): 7 s on 4 vCPUs (Intel Xeon)."]}}